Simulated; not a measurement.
{"film": "amorphous In–Ga oxide (In:Ga = 1:2)", "atoms_in_a_cell": {"In": 24, "Ga": 48, "O": 108}, "method": "Plane-wave PAW calculations in our DFT code, on periodic amorphous cells of about 72 metal atoms, which a learned potential quenched and r²SCAN relaxed. The other methods are single points there, and the nuclei are at rest. DD-PBE0 has 1/ε∞ of exact exchange, and HISS is a double range-separated hybrid. DD-RSH-CAM has Thomas and Fermi's range here, counting the d shells, which isn't fitted to ε(q) as the published method's is. In the gaps that share is 0.284 and that range 1.29 Å⁻¹, while for ε∞ DD-PBE0's share is 1.11 over r²SCAN's ε∞ of the cell. The structures are from the one k-point (¼, ¼, ¼), and the levels and masses from a 2×2×2 mesh that includes Γ. Permittivities are by perturbation theory, with the field on a shifted 2×2×2 mesh. The middle of the smooth cutoff is at 540 eV, or 510 in the hybrids and 570 in TASK, and the ageing's trials were at 330.", "film's_making": "The film is modelled by 8 cubic, periodic and stoichiometric cells of 180 atoms, with no surface and no hydrogen of their own. A learned potential cooled each from a melt, at 10 K/ps from 1,900 to 700 K, at no pressure. r²SCAN relaxed the cells to zero pressure, though a cube keeps a shear stress of about 1 GPa, and aged them: it put a vacancy (neutral, and +2) or a proton at each O, or a hydride beside each metal atom, relaxed, undid that and relaxed again, and kept any form that was over 0.04 eV lower with no O–O or metal–metal bond. A wider search can still find lower ones. A sputtered or ALD film isn't made so, and its structure may differ.", "definitions": "The gap is from the highest filled level to the lowest empty one. The former is a localised tail state, so it isn't a Tauc gap. An edge's zero is the electrostatic potential within 0.5 Å of the O nuclei, less the free atom's, as a mean. It depends on the PAW datasets, so only changes between films in one method mean anything. Those aren't band offsets, since the zero moves with O's neighbours, as a core level does. The mass is the mean of three at the conduction band's minimum, with no carriers. The ions' part is harmonic and at fixed strain, and one soft mode can raise it greatly, so a film's is its cells' median. A metal atom is bonded to each O within 2.65 Å for In, 2.4 for Ga and 2.5 for Zn. The number of atoms that a state is spread over is the inverse of the sum of their shares' squares. Bragg strength is the mean of the three largest |⟨exp(ik·r)⟩|², and crystal-like atoms are counted by Steinhardt's q₆, each for the more ordered of the cations and the anions. A cell that passed 0.35 or 25% was dropped.", "known_errors": "In one cell of InGaZnO₄, Γ alone gave gaps within 0.05 eV (1.1%) of this mesh's in r²SCAN, TASK, HSE06, PBE0, DD-RSH-CAM and G₀W₀, and finer meshes raised r²SCAN's ε∞ by 0.4%. G₀W₀'s gap there, at Γ, was 21% wider from HSE06 than from r²SCAN. Before any ageing, eight cells of InGaZnO₄ that were three times as large had mean gaps at Γ 11 ± 4% narrower in r²SCAN and 7 ± 2% in HSE06 than eight of this size (with standard errors). So the gap isn't converged in size, probably since a larger cell holds a deeper tail state. In r²SCAN those cells were 1.3 ± 0.8% denser, and their mean bonds 0.1 to 0.2% longer. For ten cells drawn at random across the films, r²SCAN in VASP (at 600 eV, with its own PAW datasets) gave gaps at Γ 1.2 to 2.7% narrower than our DFT code's, and pressures of 0.8 to 1.1 GPa, which our DFT code's stiffnesses turn into 0.8 to 1.2% more volume. With harder datasets, at 750 eV and Γ alone, one of them had −0.6 GPa.", "lab_check": "Against measured films, r²SCAN's densities of InGaZnO₄, In₂O₃ and Ga₂O₃ were 2.3% off and the peaks of six bond lengths 0.9% (root mean squares), within our bars of 5 and 2%. Ten measured gaps, of eight compositions from In:Ga:Zn 1:0:1 to Ga₂O₃, were compared with the nearest of ours. On average HSE06's were 21% too narrow, which misses our bar of 15%, r²SCAN's 56%, TASK's 25% and those of G₀W₀ on r²SCAN 6%, while HISS's were 8% too wide, DD-PBE0's 9% and DD-RSH-CAM's 34%. A measured gap is an extrapolated onset, which leaves out the tail states that set these. HSE06's changes with composition were off by 18% of the measured changes (0.14 eV), within our bar of 50%. With no bar set, for InGaZnO₄ and Ga₂O₃ the root of DD-PBE0's ε∞ was 3 to 5% under the refractive index at 620 to 980 nm, and that ε∞ with the ions' part was 1 and 10% over the static permittivity. The masses and edges weren't checked.", "cell": 3, "structure_in_r²SCAN": {"cube's_side_Å": 12.9683, "positions_Å": ["In 6.119 1.385 3.675", "In 8.651 5.962 0.255", "In 6.562 7.221 8.160", "In 10.380 3.060 0.518", "In 12.825 5.834 11.716", "In 5.686 3.574 6.004", "In 10.956 3.540 6.267", "In 8.007 4.154 8.455", "In 6.193 5.256 11.341", "In 10.920 10.081 4.868", "In 10.258 1.026 3.723", "In 9.059 4.589 3.805", "In 11.060 8.456 12.065", "In 0.603 12.470 4.954", "In 5.122 1.547 9.092", "In 1.153 5.335 8.694", "In 5.435 12.292 6.884", "In 3.532 4.137 3.583", "In 5.291 8.627 5.604", "In 9.559 11.132 12.004", "In 2.843 3.787 11.075", "In 8.375 11.356 3.292", "In 3.333 7.341 10.419", "In 3.735 5.846 0.716", "Ga 4.815 12.506 0.669", "Ga 5.401 10.077 9.594", "Ga 0.274 2.658 3.946", "Ga 0.075 11.453 10.608", "Ga 0.022 10.538 7.384", "Ga 0.467 9.303 2.797", "Ga 10.337 3.945 10.510", "Ga 2.344 12.711 8.367", "Ga 12.625 1.156 1.205", "Ga 7.868 10.009 6.528", "Ga 3.616 5.968 6.222", "Ga 11.715 6.580 1.573", "Ga 2.599 0.535 11.559", "Ga 0.878 4.878 5.587", "Ga 4.376 8.590 2.525", "Ga 10.890 0.218 6.888", "Ga 6.511 12.226 11.123", "Ga 2.853 0.849 2.761", "Ga 4.282 9.783 12.672", "Ga 0.014 8.335 9.513", "Ga 5.176 11.445 3.460", "Ga 8.029 0.399 0.962", "Ga 2.994 1.744 5.850", "Ga 1.795 6.803 3.147", "Ga 2.950 9.723 7.779", "Ga 8.949 7.663 3.149", "Ga 2.324 10.058 4.787", "Ga 0.485 7.711 6.660", "Ga 10.778 6.537 8.802", "Ga 8.276 1.504 6.459", "Ga 1.157 8.891 12.498", "Ga 11.055 11.166 1.734", "Ga 11.244 6.607 4.699", "Ga 0.409 2.318 8.045", "Ga 8.224 12.183 8.768", "Ga 7.977 2.134 11.158", "Ga 6.151 5.956 3.586", "Ga 0.129 2.547 11.016", "Ga 10.887 0.671 9.964", "Ga 8.757 6.863 6.110", "Ga 4.440 2.490 0.724", "Ga 9.987 9.361 8.806", "Ga 4.608 4.502 8.715", "Ga 0.876 4.191 1.125", "Ga 7.125 3.733 1.631", "Ga 7.266 9.112 1.339", "Ga 1.296 11.692 0.804", "Ga 7.824 8.532 11.132", "O 7.643 3.801 10.490", "O 7.098 2.230 5.300", "O 6.550 12.542 0.053", "O 12.136 2.098 12.582", "O 3.803 4.284 7.068", "O 5.853 5.716 9.350", "O 10.004 12.937 8.500", "O 1.381 12.100 11.853", "O 2.899 8.796 11.945", "O 5.063 5.292 5.011", "O 7.970 6.462 4.319", "O 0.174 9.598 11.027", "O 1.188 10.995 3.578", "O 1.370 3.328 9.425", "O 3.039 7.538 1.876", "O 12.910 6.552 5.317", "O 4.428 2.464 4.689", "O 6.077 2.204 1.616", "O 12.173 4.946 0.803", "O 12.474 9.205 6.075", "O 11.022 10.179 0.130", "O 9.002 4.163 1.722", "O 4.803 7.160 7.008", "O 0.113 4.106 7.210", "O 0.498 2.665 2.093", "O 8.885 10.617 5.197", "O 10.442 6.295 3.031", "O 9.798 2.114 10.468", "O 7.677 5.732 7.172", "O 11.779 9.723 8.751", "O 9.555 0.445 5.661", "O 9.553 9.269 10.634", "O 7.829 6.757 11.422", "O 11.662 9.725 2.911", "O 0.069 7.315 2.582", "O 6.884 4.800 0.218", "O 11.475 7.178 10.449", "O 11.865 11.740 6.278", "O 8.345 12.123 10.662", "O 6.137 3.233 7.997", "O 3.645 11.433 7.960", "O 7.322 0.288 7.530", "O 6.058 10.349 6.564", "O 7.836 9.629 12.600", "O 2.477 0.485 4.520", "O 6.551 10.755 2.474", "O 1.179 7.001 10.273", "O 1.698 1.150 7.246", "O 5.277 10.687 11.363", "O 3.340 9.181 6.086", "O 8.775 9.394 2.525", "O 6.742 8.755 9.620", "O 1.240 8.993 8.073", "O 6.999 4.206 3.421", "O 1.088 9.881 1.069", "O 4.086 0.936 12.666", "O 10.012 8.035 4.933", "O 10.321 7.182 0.527", "O 12.396 4.139 4.579", "O 8.745 10.510 8.072", "O 10.146 5.505 5.781", "O 11.331 12.121 10.921", "O 7.960 0.520 2.839", "O 1.833 3.123 4.987", "O 1.545 11.128 6.277", "O 9.167 2.846 7.335", "O 1.677 8.496 4.017", "O 12.537 1.445 9.622", "O 6.540 1.082 10.578", "O 5.806 12.513 4.790", "O 12.453 12.268 1.165", "O 4.569 6.549 11.899", "O 3.542 11.207 0.589", "O 5.519 7.781 3.735", "O 12.906 7.566 12.857", "O 9.923 2.918 4.527", "O 0.780 11.723 8.879", "O 12.448 1.034 4.190", "O 6.202 11.691 9.184", "O 9.282 12.008 0.918", "O 4.576 0.001 2.478", "O 12.196 4.180 10.623", "O 1.598 4.861 12.456", "O 3.129 5.427 9.582", "O 1.753 2.131 11.819", "O 10.024 4.898 8.978", "O 7.427 8.222 6.415", "O 10.432 11.887 3.395", "O 4.353 1.095 7.146", "O 9.616 7.710 8.013", "O 4.878 5.264 2.342", "O 12.498 6.883 8.143", "O 7.672 7.232 1.748", "O 4.003 10.071 3.669", "O 4.544 3.243 10.072", "O 1.887 6.376 6.998", "O 2.065 5.120 2.163", "O 9.886 4.548 12.139", "O 1.716 0.370 1.445", "O 3.979 8.968 9.171", "O 5.341 8.906 0.964", "O 11.880 1.766 6.994", "O 8.463 1.879 12.922", "O 2.447 5.720 4.632", "O 10.889 1.598 1.856", "O 3.323 2.531 2.184", "O 3.272 0.479 9.837", "O 4.222 3.972 12.709"], "greatest_shear_stress_from_being_held_cubic_GPa": 2.0}, "network_in_r²SCAN": {"percent_of_atoms_by_their_number_of_bonds": {"In": {"5": 38, "6": 58, "7": 4}, "Ga": {"4": 54, "5": 38, "6": 8}, "O": {"3": 72, "4": 28}}, "bonds'_quartiles_Å": {"In–O": [2.096, 2.147, 2.242], "Ga–O": [1.849, 1.89, 1.951]}, "percent_of_linked_polyhedra_that_share": {"a corner": 79, "an edge": 21, "a face": 0}, "radius_of_a_cell's_widest_void_to_the_nuclei_Å": 2.5, "Bragg_strength": 0.15, "percent_of_crystal-like_atoms": 0, "mean_Bader_charges_e": {"In": 1.97, "Ga": 1.96, "O": -1.31}}, "edge_states_in_HSE06": {"highest_filled": {"atoms_that_it_is_spread_over": 9, "percent_on": {"In": 3, "Ga": 2, "O": 95}}, "lowest_empty": {"atoms_that_it_is_spread_over": 158, "percent_on": {"In": 21, "Ga": 26, "O": 53}}}, "warnings_on_these_values": ["permittivities: soft_polar_mode"], "values": {"gap, in eV": {"r²SCAN": 1.88, "TASK": 2.94, "HSE06": 2.96, "HISS": 3.95, "DD-PBE0": 3.99, "DD-RSH-CAM": 4.71, "G₀W₀ on r²SCAN": 3.41}, "valence edge against a reference at the O atoms, in eV": {"r²SCAN": -10.36, "TASK": -10.91, "HSE06": -11.14, "HISS": -12.18, "DD-PBE0": -11.79, "DD-RSH-CAM": -12.51}, "conduction edge against a reference at the O atoms, in eV": {"r²SCAN": -8.48, "TASK": -7.97, "HSE06": -8.18, "HISS": -8.23, "DD-PBE0": -7.8, "DD-RSH-CAM": -7.8}, "electron's effective mass, in m₀": {"r²SCAN": 0.243, "TASK": 0.295, "HSE06": 0.262}, "optical permittivity ε∞": {"r²SCAN": 3.92, "DD-PBE0": 3.6}, "ions' part of the static permittivity": {"r²SCAN": 9.6}, "density, in g/cm³": {"r²SCAN": 5.96}, "mean In–O bond, in Å": {"r²SCAN": 2.185}, "mean Ga–O bond, in Å": {"r²SCAN": 1.914}, "mean number of bonds of In": {"r²SCAN": 5.67}, "mean number of bonds of Ga": {"r²SCAN": 4.54}, "mean number of bonds of O": {"r²SCAN": 3.28}}, "ageing_in_r²SCAN": {"trials": 586, "of_which_lowered_the_cell": 3, "lower_forms_taken": 3, "each_cell's_fall_in_energy_eV": [0.43], "like_trials_afterwards_at_random_sites": 24, "falls_of_over_0.04_eV_in_those": []}, "note_on_the_runs": "A run of the ageing, or of its test, holds dozens to hundreds of relaxations, of which only the longest gives the steps and atoms below. A figure in a warning there is one run's.", "run_times": ["anneals by molecular dynamics, and relaxations with a learned potential, and not DFT, 7 runs (180 atoms): 150 to 1,109 s each on one shared H100.", "r²SCAN relaxation of the atoms and the volume, in our DFT code (180 atoms): 31 s on 16 vCPUs (AMD EPYC).", "r²SCAN relaxations that age the cell, in our DFT code, 2 runs (179 atoms): 659 to 1,216 s each on one H200.", "r²SCAN relaxation of the atoms and the volume, in our DFT code, 2 runs (180 atoms): 8 to 12 s each on one H200.", "permittivities by perturbation theory, in r²SCAN and then DD-PBE0, in our DFT code (180 atoms): 179 s on one H200.", "single points in r²SCAN, TASK, HSE06, HISS, DD-PBE0, DD-RSH-CAM, with the search for lower states, in our DFT code (180 atoms): 192 s on one H200.", "G₀W₀ on r²SCAN, in our DFT code (180 atoms): 48 s on one H200.", "effective masses by perturbation theory, in r²SCAN, TASK and HSE06, in our DFT code (180 atoms): 22 s on one H200.", "r²SCAN relaxations that test the cell's ageing, in our DFT code (179 atoms): 87 s on one H200."]}